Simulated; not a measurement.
{"formula": "Ni2SiO4", "space_group": "Fd-3m", "property": "the elastic constants, and the bulk, shear and Young's moduli", "method": {"name": "small strains, starting from the crystal as relaxed in LDA", "program": "our DFT code", "run_in": "LDA", "as_run": ["Our DFT code strained the relaxed crystal, in LDA."], "in_general": "The cell is strained slightly along each independent direction, its atoms are relaxed, and the elastic constants are read from the stresses, in the ground state's own method and magnetic order. The moduli are Hill's means for a dense polycrystal at 0 K. They say how a perfect crystal gives at first, and nothing of when it yields or breaks. Our DFT code, VASP or ABINIT gives the forces and stresses, and our own scripts fit the constants to them. Outside our DFT code they also relax the atoms, and they correct VASP's stress for its cutoff."}, "notes": ["Our DFT code strained the relaxed crystal, in LDA."], "structure": {"origin_choice": 2, "cell": {"a": 7.923}, "sites": [["Ni", "16c", 0, 0, 0], ["Si", "8b", 0.375, 0.375, 0.375], ["O", "32e", 0.2547, 0.2547, 0.2547]], "relaxed_in": "LDA", "starting_structure": "a measured one from the Crystallography Open Database"}, "values": {"bulk_modulus_in_GPa": 243, "shear_modulus_in_GPa": 95, "Young's_modulus_in_GPa": 253}, "notes_on_the_results": {"notes": ["Elastic constants in GPa (atoms relaxed under strains of about 1%, averaged over magnetic domains): C₁₁ = 389, C₁₂ = 171, C₄₄ = 87.2.", "A polycrystal, by Hill's mean: bulk modulus 243 GPa, shear modulus 95.3 GPa, Young's modulus 253 GPa, Poisson's ratio 0.33."]}, "run_times": {"this_calculation": ["Our DFT code, LDA relaxation in a fixed cell for the elastic constants, 5 runs (28 atoms, 216 k-points, spin-polarised): from 26 s (1 step) to 5.8 min (4 steps) on 16 vCPUs, summing to 12 min."]}}